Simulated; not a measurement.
{"formula": "Sr2Ca2As2O", "space_group": "I4/mmm", "property": "surface energy and band edges", "of": {"face": "(1 1 6)", "termination": "half a plane of Ca, with As at 0.60 Å beneath it as cut"}, "method": {"name": "r²SCAN+rVV10 on a slab, with HSE06 for the band edges that are marked so", "program": "dft", "known_error": "In our tests on ten faces, ionisation energies were on average 0.4 eV off in HSE06 and 0.8 in r²SCAN, and up to 1.1 and 1.7 too low (MgO), and seven faces' affinities 0.3 and 0.4 eV off on average, and up to 0.9 and 1.2; the surface energy is untested."}, "notes": ["The band edges are the crystal's own, and leave out the face's states in the gap.", "The cut leaves half of one plane on each side, and a face that ends in a whole plane can have very different values.", "The slab is bare and stoichiometric. A learned potential (PET-OMat) chose its cut and starting positions, from which r²SCAN+rVV10 relaxed it, with its middle held. A reconstruction may have been missed.", "The remaining notes are on the crystal's structure and ground state.", "The gap in r²SCAN+rVV10 is typically 20 to 30% too narrow, by our tests."], "values": {"surface_energy_J_per_m2": 1.15, "ionisation_energy_eV": 3.3, "electron_affinity_eV": 1.87, "ionisation_energy_hse06_eV": 3.4, "electron_affinity_hse06_eV": 1.65, "gap_at_face_eV": 1.07, "filled_surface_states_above_valence_top_eV": 0.16, "empty_surface_states_below_conduction_bottom_eV": 0.2, "tensile_surface_stress_averaged_over_directions_N_per_m": 0.2, "outer_atoms_move_out_from_slab_middle_A": {"Ca": -0.04}}, "structure": {"cell": {"a": 4.6, "c": 16.058}, "sites": [["Sr", "4e", 0, 0, 0.1702], ["Ca", "4c", 0, 0.5, 0], ["As", "4e", 0, 0, 0.3682], ["O", "2a", 0, 0, 0]], "relaxed_in": "r²SCAN+rVV10", "starting_structure": "a calculated one, made by putting other elements into a structure from the Materials Project or the Crystallography Open Database and relaxing it with the learned potential PET-OMat", "slab": {"atoms": 56, "thickness_A": 16.5, "surface_cell": {"a": 6.5, "b": 12.64, "gamma": 90.0}}}, "ground_state": {"method": "r²SCAN+rVV10", "program": "dft", "energy_above_hull_meV_per_atom": 0, "magnetic_order": "none"}, "notes_on_the_results": {"notes": ["The cut breaks 9.7 Ca–As (3.13 Å), 7.3 Sr–As (3.18 to 3.31 Å), 2.4 Ca–O (2.30 Å) and 2.4 Sr–O (2.73 Å) bonds per nm², for the two new faces together.", "Another cut of this face gives 1.1 J/m²."]}, "run_times": {"this_property": ["The learned potential PET-OMat, first guess at the structure, which DFT may not use (7 atoms): 7 s on 4 vCPUs (Intel Xeon).", "The learned potential PET-OMat, screening and relaxations of candidate slabs, 3 runs (at most 128 atoms): from 35 s (1 face) to 1.7 min (13 faces) on 16 vCPUs, summing to 4.0 min.", "r²SCAN+rVV10 relaxation in a fixed cell (14 atoms, 16 k-points, cell with vacuum, 4 steps): 17 s on 4 vCPUs (Intel Xeon 6975P-C).", "r²SCAN+rVV10 single point, 2 runs: 4 s (7 atoms, 75 k-points) and 12 s (14 atoms, 25 k-points, cell with vacuum) on 4 vCPUs.", "r²SCAN+rVV10 relaxation in a fixed cell, 7 runs (cell with vacuum): from 10 s (21 atoms, 16 k-points, 2 steps) to 2.1 min (112 atoms, 4 k-points, 4 steps) on 16 vCPUs (AMD EPYC), summing to 6.0 min.", "r²SCAN+rVV10 single point, 5 runs: from 8 s (7 atoms, 128 k-points) to 25 s (28 atoms, 4 k-points, cell with vacuum) on 4 vCPUs (AMD EPYC), summing to 81 s.", "r²SCAN+rVV10 single point, 9 runs: from 11 s (7 atoms, 255 k-points) to 82 s (112 atoms, 4 k-points, cell with vacuum) on 16 vCPUs (AMD EPYC), summing to 5.4 min.", "r²SCAN+rVV10 single point with band energies, 4 runs (cell with vacuum): from 17 s (21 atoms, 25 k-points, bands at 17 k-points) to 5.8 min (112 atoms, 4 k-points, bands at 14 k-points) on 16 vCPUs (AMD EPYC), summing to 9.1 min.", "r²SCAN+rVV10 single point with band energies, 2 runs (7 atoms, bands at 1 k-point): 6 s (75 k-points) and 7 s (147 k-points) on 4 vCPUs (AMD EPYC).", "HSE06 single point with band energies (7 atoms, 147 k-points, bands at 1 k-point): 25 s on 16 vCPUs (Intel Xeon).", "HSE06 single point, 4 runs (cell with vacuum): from 12 s (14 atoms, 9 k-points) to 2.0 min (35 atoms, 6 k-points) on 16 vCPUs (AMD EPYC), summing to 4.0 min.", "Together these used 7.8 vCPU-hours.", "These runs were for 4 cuts of its faces together."]}}